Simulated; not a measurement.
{"subject": "Segregation of Re to the coincidence interface of Mo(110) with N-terminated TiN(111)", "series": ["Guests at the coincidence interface of Mo(110) with N-terminated TiN(111), in which the guest changes", "Re at the interfaces of Mo (bcc), in which the other material or the faces that meet changes"], "method": "Plane-wave PAW r²SCAN, at a cutoff of 510 eV, with no spin–orbit coupling, zero-point energy or entropy. The periodic cell has 174 sites and one guest for every 0.98 nm² of the interface, 7.7 Å from its images. Its size is fixed, and its second interface, whose atoms are held, is 12.5 Å away across the Mo. The learned potential PET-MAD proposed forms at the interface from 42 starts. r²SCAN relaxed 8 of those forms, mostly the likeliest to be lowest. The perfect crystal, in a cell of 128 sites, was searched likewise. The starts had the guest both on sites and in holes, and an atom that it replaces goes to the perfect crystal. A guest beside a vacancy wasn't tried, and a large one may lie lower there. Nor was it tried on the sites of the TiN or inside that, where it may lie lower. Relaxations ran to 0.015 eV/Å, looser than the program's default, on 4 k-points with a Gaussian smearing of 0.25 eV. Each energy is a single point on 27 k-points, at a smearing of 0.15 eV, with a search for lower electronic states, extrapolated to no smearing. In those the program solves a few k-points and interpolates to the rest, which isn't its default, and the search's trials take a coarser mesh. The other cells' meshes are about as dense. The other methods are such single points on r²SCAN's lowest structures, scaled to their own volume of Mo: PBEsol (480 eV, lengths × 0.9932) and RPBE (480 eV, lengths × 1.008). Neighbours are an element's atoms up to 1.25 times as far as its nearest. A segregation energy is a form's energy less that of the guest's lowest form in the perfect crystal, so a negative one means that the interface binds it. Whether the guest would dissolve or precipitate isn't tested.", "known_errors": "In our tests on 6 cases at interfaces, twice the area moved the lowest segregation energy by 0.04 eV on average (8% of the mean size, and at most 0.11 eV), and the change in the work of separation by 0.07 eV on average (8% of the mean size, and at most 0.18 eV). Harder searches on other potentials found a form over 0.05 eV lower, in the bulk or at the interface, in none of 20 random cases, and on the faces in 4 of 20. None of those tests had a compound wire or SiO2. ", "lab_check": "Too few measurements could be compared to pass or fail our segregation energies at interfaces. Against the only one, a loosely measured enthalpy at Al's interface with Al₂O₃, r²SCAN bound the guest too weakly, by 57% of the measured size.", "clean_interface": {"method": "r²SCAN", "surface_cells_of_wire_and_partner": [14, 13], "angle_between_their_shortest_lattice_vectors_deg": 0.8, "wire_strain_percent": 0, "partner_principal_strains_percent": [0.2, -2.7], "wire_thickness_A": 12.5, "partner_thickness_A": 8.9, "wire_atoms_in_a_full_layer": 14, "wire_atoms_added_at_the_interface": -1, "wires_outer_layers": [{"atoms": 13, "spacing_from_the_partners_first_layer_A": 1.27}], "pairs_across_the_interface": {"Mo-N": {"shortest_A": 2.07, "within_2.7_A": {"pairs_per_nm2": 39.7, "mean_A": 2.13}}, "Mo-Ti": {"shortest_A": 2.92, "within_3.77_A": {"pairs_per_nm2": 39.7, "mean_A": 3.05}}}, "work_of_parting_one_layer_within_the_wire_J_m2": 5.84, "found_by": "learned potentials' searches over translations and the number of the wire's atoms, with the lowest forms relaxed in r²SCAN. The orientation and termination were chosen, and the interface was kept sharp."}, "in_the_perfect_crystal": [{"form": "in place of Mo", "r²SCAN": {"site_without_the_guest": {"neighbours": "14 Mo at a mean 2.91 Å", "Voronoi_volume_A3": 15.6}, "guest_to_neighbours_A": {"Mo": [2.72, 2.72, 2.72, 2.73, 2.73, 2.73, 2.73, 2.73, 3.14, 3.14, 3.14, 3.14, 3.14, 3.14]}, "guest_Voronoi_volume_A3": 15.6, "largest_move_of_the_host_A": 0.01, "guest_Bader_charge_e": -0.83}}], "at_the_interface": [{"form": "in place of Mo, 3.0 Å from the plane", "such_places_per_nm2": 1.02, "r²SCAN": {"site_without_the_guest": {"neighbours": "13 Mo at a mean 2.89 Å and 3 N at a mean 4.22 Å", "Voronoi_volume_A3": 15.9}, "guest_to_neighbours_A": {"Mo": [2.68, 2.69, 2.73, 2.73, 2.74, 2.75, 2.75, 2.87, 2.96, 3.08, 3.12, 3.13, 3.15], "N": [3.62, 4.49, 4.52]}, "guest_Voronoi_volume_A3": 15.8, "largest_move_of_the_host_A": 0.03, "guest_Bader_charge_e": -0.78, "segregation_energy_eV": -0.23}}, {"form": "in place of Mo, 3.0 Å from the plane", "such_places_per_nm2": 1.02, "r²SCAN": {"site_without_the_guest": {"neighbours": "13 Mo at a mean 2.89 Å and 2 N at a mean 4.06 Å", "Voronoi_volume_A3": 16.0}, "guest_to_neighbours_A": {"Mo": [2.67, 2.68, 2.73, 2.73, 2.74, 2.76, 2.76, 2.9, 2.96, 3.09, 3.12, 3.15, 3.15], "N": [3.64, 4.47]}, "guest_Voronoi_volume_A3": 15.8, "largest_move_of_the_host_A": 0.03, "guest_Bader_charge_e": -0.78, "segregation_energy_eV": -0.22}}, {"form": "in place of Mo, 2.9 Å from the plane", "such_places_per_nm2": 1.02, "r²SCAN": {"site_without_the_guest": {"neighbours": "13 Mo at a mean 2.89 Å and 3 N at a mean 4.17 Å", "Voronoi_volume_A3": 15.9}, "guest_to_neighbours_A": {"Mo": [2.69, 2.71, 2.71, 2.73, 2.75, 2.75, 2.76, 2.8, 3.03, 3.07, 3.1, 3.14, 3.14], "N": [3.61, 4.44, 4.5]}, "guest_Voronoi_volume_A3": 15.7, "largest_move_of_the_host_A": 0.03, "guest_Bader_charge_e": -0.8, "segregation_energy_eV": -0.21}}, {"form": "in place of Mo, 3.0 Å from the plane", "such_places_per_nm2": 1.02, "r²SCAN": {"site_without_the_guest": {"neighbours": "13 Mo at a mean 2.90 Å and 3 N at a mean 4.18 Å", "Voronoi_volume_A3": 16.2}, "guest_to_neighbours_A": {"Mo": [2.66, 2.69, 2.7, 2.73, 2.75, 2.77, 2.78, 2.83, 3.07, 3.11, 3.11, 3.16, 3.19], "N": [3.64, 4.4, 4.52]}, "guest_Voronoi_volume_A3": 16.0, "largest_move_of_the_host_A": 0.04, "guest_Bader_charge_e": -0.77, "segregation_energy_eV": -0.18}}, {"form": "in place of Mo, 3.0 Å from the plane", "such_places_per_nm2": 1.02, "r²SCAN": {"site_without_the_guest": {"neighbours": "13 Mo at a mean 2.92 Å and 3 N at a mean 4.09 Å", "Voronoi_volume_A3": 16.3}, "guest_to_neighbours_A": {"Mo": [2.68, 2.68, 2.71, 2.72, 2.75, 2.75, 2.77, 2.82, 3.12, 3.14, 3.17, 3.21, 3.24], "N": [3.64, 4.31, 4.39]}, "guest_Voronoi_volume_A3": 16.1, "largest_move_of_the_host_A": 0.04, "guest_Bader_charge_e": -0.77, "segregation_energy_eV": -0.12}}, {"form": "in place of Mo, 3.0 Å from the plane", "such_places_per_nm2": 1.02, "r²SCAN": {"site_without_the_guest": {"neighbours": "13 Mo at a mean 2.92 Å", "Voronoi_volume_A3": 16.2}, "guest_to_neighbours_A": {"Mo": [2.63, 2.67, 2.67, 2.68, 2.72, 2.72, 2.76, 3.03, 3.11, 3.12, 3.18, 3.18, 3.24]}, "guest_Voronoi_volume_A3": 16.0, "largest_move_of_the_host_A": 0.05, "guest_Bader_charge_e": -0.79, "segregation_energy_eV": -0.12}}, {"form": "in place of Mo, 3.0 Å from the plane (the roomiest site)", "such_places_per_nm2": 1.02, "r²SCAN": {"site_without_the_guest": {"neighbours": "12 Mo at a mean 2.89 Å and 3 N at a mean 4.04 Å", "Voronoi_volume_A3": 16.3}, "guest_to_neighbours_A": {"Mo": [2.67, 2.67, 2.68, 2.71, 2.72, 2.74, 2.74, 2.93, 3.12, 3.14, 3.2, 3.23]}, "guest_Voronoi_volume_A3": 16.1, "largest_move_of_the_host_A": 0.04, "guest_Bader_charge_e": -0.77, "segregation_energy_eV": -0.09}}, {"form": "in place of Mo, 0.6 Å from the plane (the tightest site)", "such_places_per_nm2": 1.02, "r²SCAN": {"site_without_the_guest": {"neighbours": "3 N at a mean 2.13 Å and 10 Mo at a mean 2.96 Å", "Voronoi_volume_A3": 13.3}, "guest_to_neighbours_A": {"N": [2.11, 2.14, 2.17], "Mo": [2.71, 2.72, 2.86, 2.9, 2.92, 2.97, 2.98, 2.99, 2.99, 3.37]}, "guest_Voronoi_volume_A3": 13.1, "largest_move_of_the_host_A": 0.05, "guest_Bader_charge_e": 0.22, "segregation_energy_eV": 0.74}}], "lowest_form": {"segregation_energy_eV": {"r²SCAN": -0.23, "PBEsol": -0.23, "RPBE": -0.22}, "agreement": "The methods agree on the sign. In r²SCAN, PBEsol and RPBE the interface binds the guest. They span 0.01 eV, or 4% of the largest."}, "structure": {"about": "The lowest form at the interface, relaxed in r²SCAN, in Å, from the guest outwards. The interface is normal to z.", "cell": [[7.276, 2.573, 0.0], [-1.819, 12.863, 0.0], [-0.276, -3.55, 21.373]], "atoms": "Re 0.00 0.00 0.00; Mo -0.96 2.50 0.04; Mo 0.86 1.24 -2.23; Mo 0.92 -2.57 0.01; Mo -2.73 -0.03 0.02; Mo 2.74 0.00 -0.01; Mo -0.05 -1.49 2.31; Mo -0.95 -1.32 -2.22; Mo 1.34 1.06 2.30; Mo -1.55 1.06 2.29; Mo 1.79 2.51 0.03; Mo -1.79 -2.55 -0.01; Mo 1.77 -1.32 -2.22; Mo -1.86 1.23 -2.22; N -0.09 0.24 3.61; Mo 2.91 -1.49 2.34; Mo -3.00 -1.50 2.33; Mo -0.05 3.66 2.30; Mo -0.07 3.80 -2.21; Mo 3.59 1.24 -2.23; Mo 3.61 -2.59 0.00; Mo -0.03 -0.04 -4.47; Mo -3.73 2.49 0.04; Mo -0.05 -3.89 -2.25; N 1.45 -2.28 3.59; N -1.49 -2.29 3.60; N 2.83 0.26 3.61; N -2.99 0.23 3.61; N 1.38 2.79 3.60; N -1.52 2.80 3.59; Mo -1.39 -4.07 2.33; Mo 1.63 -4.07 2.33; Ti 1.43 -0.59 4.87; Mo 0.79 5.06 0.03; Ti -1.50 -0.59 4.88; Mo 2.67 3.80 -2.21; Mo 2.83 3.65 2.30; Mo -0.95 2.52 -4.42; Mo -2.80 3.80 -2.21; Mo 2.67 -3.90 -2.23; Mo 2.69 -0.04 -4.48; Mo -2.75 -0.05 -4.45; Mo -2.93 3.68 2.29; Mo 0.84 -2.61 -4.46; Ti -0.07 1.97 4.87; Mo -2.78 -3.89 -2.24; Mo -0.98 -5.20 -0.03; Mo 1.79 2.52 -4.44; Mo -1.96 5.06 0.02; Mo 1.71 -5.22 -0.03; Mo -1.87 -2.61 -4.48; Ti 0.04 -3.13 4.84; Ti 2.85 1.97 4.88; N 0.12 -4.83 3.57; Ti -3.00 1.97 4.86; N -0.02 -1.44 6.07; Mo 3.56 -2.60 -4.45; Mo -3.68 2.51 -4.41; N 1.39 1.12 6.08; N -1.53 1.11 6.08; Ti -2.91 -3.14 4.85; Ti 2.99 -3.12 4.82; N -0.06 5.41 3.56; N -2.86 -4.83 3.59; Ti 1.35 4.54 4.83; N 3.12 -4.84 3.55; Mo 0.85 5.09 -4.40; Ti -1.58 4.55 4.80; Mo -0.98 6.37 -2.22; Mo 1.45 6.26 2.29; N 2.93 -1.44 6.05; Mo 0.86 1.27 -6.72; Mo -0.99 -5.18 -4.44; N -2.95 -1.44 6.08; Mo -0.97 -1.31 -6.76; Mo 1.75 6.37 -2.22; Mo 0.35 -6.59 2.31; Mo -1.89 5.10 -4.41; Mo 1.75 -5.18 -4.43; N 2.85 5.39 3.58; Mo -1.85 1.25 -6.71; N -0.11 3.68 6.04; Mo -1.89 -6.48 -2.22; Mo 1.77 -1.33 -6.76; Ti -0.06 0.26 7.36; N -1.40 -4.01 6.03; N 1.55 -4.01 6.00; Mo -2.63 -6.62 2.33; Ti -1.33 -5.70 4.80; Ti 1.63 -5.72 4.78; Mo -0.05 3.80 -6.62; N 2.82 3.68 6.06; N -3.04 3.69 6.02; Mo 3.58 1.27 -6.73; Mo -0.04 -3.92 -6.70; Ti 1.49 -2.32 7.27; Ti -1.46 -2.32 7.30; Ti 2.88 0.25 7.33; Ti -2.99 0.26 7.36; Ti 1.36 2.83 7.34; Ti -1.57 2.82 7.32; Mo 2.59 7.63 0.00; Mo 2.67 3.80 -6.63; Mo -2.78 3.80 -6.60; Mo 2.68 -3.92 -6.68; Mo -2.76 -3.92 -6.72; N -1.17 -7.44 3.56; N 1.43 -0.60 8.57; Ti 0.11 -4.88 7.25; N -1.50 -0.60 8.61; N -0.10 1.97 8.60; N 0.18 -6.59 5.99; Mo 0.09 0.06 -9.03; Ti -0.17 5.40 7.27; N 0.04 -3.17 8.51; Ti -2.84 -4.89 7.25; Mo -0.96 6.41 -6.58; Mo 2.66 7.67 -4.42; Ti 3.06 -4.88 7.24; N 2.84 1.97 8.61; Mo 2.72 -0.10 -8.88; N -3.02 1.98 8.57; N -2.77 -6.59 5.99; Mo 0.79 -2.69 -8.92; Mo 1.76 6.39 -6.61; Mo -2.62 0.04 -9.06; N 3.12 -6.59 6.00; Mo -1.89 -2.67 -8.86; Mo -1.07 2.68 -9.03; Ti 2.77 5.40 7.29; N 2.99 -3.17 8.48; Mo 1.82 2.61 -9.01; N -2.91 -3.17 8.55; N 1.31 4.56 8.52; N -1.62 4.57 8.48; Mo -3.78 2.43 -8.80; Ti 0.00 -1.47 9.78; Mo -3.70 6.39 -6.65; Ti -2.70 -8.30 4.79; Ti 1.39 1.13 9.82; Mo 3.49 -2.77 -8.99; Ti -1.57 1.13 9.87; Mo 0.84 5.08 -8.82; Ti 2.94 -1.48 9.75; N -1.34 -5.73 8.45; Mo -1.79 5.20 -8.72; N 1.60 -5.72 8.44; Ti -2.95 -1.42 9.84; Ti -0.17 3.73 9.71; Mo -1.02 -5.30 -8.98; Ti -1.27 -7.46 7.25; N -1.19 1.10 -10.38; N 1.71 1.07 -10.37; Ti -1.40 -4.04 9.71; N 0.34 -1.38 -10.53; Ti 1.56 -4.03 9.71; Ti 2.77 3.73 9.77; Ti -3.10 3.76 9.68; N -2.59 -1.44 -10.49; N 0.36 3.68 -10.30; N 3.31 -1.32 -10.52; N -1.01 -3.82 -10.47; N 1.95 -3.75 -10.37; N -2.83 3.91 -10.17; N 3.23 3.64 -10.34; Ti 0.14 -6.55 9.66; Mo -0.01 7.58 -8.94; Mo 2.82 7.56 -8.90; Ti -2.78 -6.58 9.68; Ti 3.07 -6.54 9.65; N -2.74 -8.30 8.45; N 1.45 6.58 -10.27; N -1.42 6.58 -10.31; N -4.28 6.54 -10.36"}, "run_times": ["relaxations with the learned potential PET-MAD, which propose the guest's sites, 2 runs (128 to 174 atoms): 66 to 233 s each on 16 vCPUs (AMD EPYC).", "r²SCAN relaxation, 14 runs (128 to 174 atoms): 151 to 1,333 s each on 8 vCPUs (AMD EPYC, Intel Xeon).", "r²SCAN single point, with a search for lower electronic states, in the DFT code, 2 runs (128 atoms): 35 to 36 s each on one H200.", "PBEsol stresses of the perfect crystal, for its lattice, in the DFT code (1 atoms): 5 s on 16 vCPUs (AMD EPYC).", "PBEsol single point, with a search for lower electronic states, in the DFT code, 2 runs (128 to 174 atoms): 30 to 33 s each on one H200.", "PBEsol single point, with a search for lower electronic states, in the DFT code (128 atoms): 269 s on 16 vCPUs (AMD EPYC).", "RPBE stresses of the perfect crystal, for its lattice, in the DFT code (1 atoms): 4 s on 16 vCPUs (AMD EPYC).", "RPBE single point, with a search for lower electronic states, in the DFT code, 2 runs (128 to 174 atoms): 18 to 40 s each on one H200.", "RPBE single point, with a search for lower electronic states, in the DFT code (128 atoms): 164 s on 16 vCPUs (AMD EPYC).", "r²SCAN single point, with a search for lower electronic states, in the DFT code, 9 runs (174 atoms): 954 to 3,293 s each on 16 vCPUs (AMD EPYC, Intel Xeon).", "PBEsol single point, with a search for lower electronic states, in the DFT code (174 atoms): 31 s on one H100.", "RPBE single point, with a search for lower electronic states, in the DFT code (174 atoms): 37 s on one H100."]}